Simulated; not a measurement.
{"formula": "AuAlS2", "space_group": "P2/c", "property": "spin–orbit splittings at the band edges", "method": {"name": "r²SCAN with spin–orbit coupling", "program": "dft", "known_error": "In our tests on 11 semiconductors with no atom heavier than tellurium, r²SCAN's split-off energies were typically 5% under the measured ones (in Carrier and Wei, arXiv:cond-mat/0403409), while its gaps are usually too narrow, and its spin splittings have had only one test against measurement (Sakano et al., arXiv:1205.3005)."}, "notes": ["The bands, and so the gap, were made self-consistent with spin–orbit coupling, with no atom moved.", "The crystal has an inversion, which with time reversal keeps every level twofold, so no band's spins are split.", "Coordinates of k are in the reciprocal axes of the conventional cell.", "The remaining notes are on the crystal's structure and ground state.", "With spin–orbit coupling a gap in r²SCAN is usually too narrow, so it needn't be nearer the real one than the gap without."], "values": {"r²SCAN_gap_without_the_coupling_eV": 0.93, "r²SCAN_gap_with_the_coupling_eV": 0.8, "valence_top_at": "zone-boundary point k = (0, 0.5, 0)", "conduction_bottom_at": "Γ", "valence_spin_splitting_meV": 0, "valence_spin_splitting_coefficient_α_eV_Å": 0, "conduction_spin_splitting_meV": 0, "conduction_spin_splitting_coefficient_α_eV_Å": 0}, "structure": {"cell": {"a": 6.961, "b": 3.553, "c": 6.133, "beta": 97.28}, "sites": [["Au", "2a", 0, 0, 0], ["Al", "2f", 0.5, 0.2325, 0.25], ["S", "4g", 0.3134, 0.2468, 0.5529]], "relaxed_in": "r²SCAN", "starting_structure": "a calculated one from the Alexandria database"}, "ground_state": {"method": "r²SCAN", "program": "dft", "energy_above_hull_meV_per_atom": 53, "magnetic_order": "none"}, "notes_on_the_results": {"notes": ["Without the coupling, neither edge is a threefold level that lies clear of the other bands, so no split-off energy is given.", "The remaining notes are on the crystal's structure and ground state.", "The crystal lies 53 meV per atom above another structure of this formula, one from OQMD in space group R-3m.", "At its size, the gap in r²SCAN is typically 20 to 40% too narrow, by our tests, and can be under half the real one."]}, "run_times": {"this_property": ["r²SCAN+SOC single point with band energies (8 atoms, 96 k-points, with a search for the band edges over many further k-points): 11 s on 16 vCPUs (Intel Xeon)."]}}